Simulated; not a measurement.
{"formula": "Sm(OH)2F", "space_group": "P2_1/m", "property": "relaxed structure and formation energy", "method": {"name": "r²SCAN", "program": "our DFT code", "known_error": "On compounds of trivalent lanthanides with 4f in the core in our tests, it missed measured volumes by 1.5% and five formation enthalpies by 0.1 eV per atom on average. Its competing phases and elements may have used any of our builds. Put on one zero, their energies agreed within 0.13 meV per atom in nine of ten, but about one magnetic run in fifty ended in another state."}, "notes": ["A learned potential took the relaxation's first steps, and DFT finished it. No distortion of lower symmetry was looked for, except any that an order of spins or orbitals brings, so the crystal may be unstable against one.", "The hull is built from a list of measured and predicted phases of these elements, in the same method. Most of those were relaxed by a learned potential and then loosely by DFT, which in a few left the potential's cell as it was.", "The formation energy leaves out zero-point energy, which matters with so much hydrogen.", "A label such as O1 counts that element's sites, in the structure's order.", "Sm is calculated as trivalent, with its 4f electrons held in the core, so their moment and levels are left out. Its PAW file is pslibrary's, regenerated with an added f projector that was set by agreement with VASP.", "Holding 4f in the core leaves false steps in formation energy from one lanthanide to the next. In our tests against measurement, and relative to La₂O₃, the sesquioxides in plain r²SCAN are bound too weakly by 0.4 eV for each Pr, 0.25 for Nd and 0.1 for Sm, and too strongly by up to 0.1 for Tb to Er and 0.2 for Tm. Gd's and Lu's, with 4f in the valence, are 0.15 and 0.2 too weak on that scale. The steps are smaller in alloys. The energy above the hull mostly cancels these steps. A frozen 4f shell overstates the lanthanides' contraction. In our r²SCAN tests against measured cells, insulators' volumes were typically 2% too large with Pr or Nd and 1 to 2% too small with Dy to Tm, against 0.5% too large with Y, La or Lu. Sm's empty 4f level may really lie below the conduction band, and narrow the gap.", "The gap in r²SCAN is usually too narrow, unless a real 4f level lies inside it."], "values": {"formation_energy_eV_per_atom": -2.639, "energy_above_hull_meV_per_atom": 0, "band_gap_eV": 5.19, "gap_is_direct": true, "least_direct_gap_eV": 5.19, "density_g_per_cm3": 5.5, "volume_Å3_per_atom": 10.23, "magnetic_order_without_4f_moments": "none", "dimensions_of_bonding": 3, "is_polar": false, "nearest_neighbours_Å": {"O–H": 0.96, "Sm–F": 2.4}, "neighbours": {"Sm": "3 F (1 at 2.40 and 2 at 2.45 Å) and 6 O (1 at 2.42, 3 at 2.43 and 2 at 2.48 Å) [SmF₃O₆ tricapped trigonal prism]", "O1": "1 H at 0.96 Å and 3 Sm (1 at 2.42 and 2 at 2.43 Å)", "O2": "1 H at 0.96 Å and 3 Sm (1 at 2.43 and 2 at 2.48 Å)", "H1": "1 O at 0.96 Å, facing 1 F at 2.97 Å (O–H···F 166°, beyond van der Waals contact)", "H2": "1 O at 0.96 Å, facing 1 O at 2.83 Å (O–H···O 169°, beyond van der Waals contact)", "F": "3 Sm (1 at 2.40 and 2 at 2.45 Å)"}, "shortest_distances_of_other_pairs_Å": {"Sm–Sm": 3.67}, "lowest_mixture_of_other_formulas": [{"formula": "Sm2(OH)3F3", "space_group": "Pm", "share_of_atoms": 0.611, "formation_energy_eV_per_atom": -2.975, "structure_is_from": "our own calculations"}, {"formula": "Sm(OH)3", "space_group": "P6_3/m", "share_of_atoms": 0.389, "formation_energy_eV_per_atom": -2.095, "structure_is_from": "the Materials Project"}], "energy_above_that_mixture_meV_per_atom": -6}, "structure": {"cell": {"a": 6.177, "b": 3.668, "c": 6.302, "beta": 120.69}, "sites": [["Sm", "2e", 0.1604, 0.25, 0.3273], ["O", "2e", 0.1097, 0.25, 0.9199], ["O", "2e", 0.805, 0.25, 0.3924], ["H", "2e", 0.2488, 0.25, 0.892], ["H", "2e", 0.635, 0.25, 0.2551], ["F", "2e", 0.58, 0.25, 0.6786]], "relaxed_in": "r²SCAN", "before_relaxation": {"source": "a calculated one from the Open Quantum Materials Database", "space_group": "P2_1/m", "cell": {"a": 6.084, "b": 3.641, "c": 6.14, "beta": 118.78}, "sites": [["Sm", "2e", 0.1645, 0.25, 0.3255], ["O", "2e", 0.1095, 0.25, 0.9144], ["O", "2e", 0.8055, 0.25, 0.3932], ["H", "2e", 0.2427, 0.25, 0.8701], ["H", "2e", 0.6381, 0.25, 0.2506], ["F", "2e", 0.5725, 0.25, 0.6905]]}}, "notes_on_the_results": {"notes": ["Through its 6 O and 3 F, Sm shares faces with 2 Sm, and edges with 6 Sm.", "The formation energy is relative to rhombohedral Sm, O₂ molecules, H₂ molecules and F₂ molecules.", "Another structure of this formula, one from our own calculations in space group Pm, lies 4 meV per atom above the crystal, which counts as a tie, and has nearly the same volume.", "No moments survive from a start with parallel spins.", "The band gap is direct, at Γ."]}, "run_times": {"relaxation_and_ground_state": ["The learned potential PET-OMat, first guess at the structure, which DFT may not use (12 atoms): 16 s on 4 vCPUs (AMD EPYC).", "Our DFT code, r²SCAN single point, 2 runs (12 atoms): 9 s (80 k-points, spin-polarised) and 17 s (300 k-points) on 4 vCPUs (Intel Xeon).", "Our DFT code, r²SCAN relaxation (12 atoms, 80 k-points, 7 steps): 10 s on 4 vCPUs (Intel Xeon).", "Our DFT code, r²SCAN single point with band energies (12 atoms, 80 k-points, bands at 161 k-points): 9 s on 16 vCPUs (Intel Xeon).", "Our DFT code, r²SCAN single point with band energies (12 atoms, 80 k-points, bands at 5 k-points): 6 s on 4 vCPUs (Intel Xeon).", "Together these used 6.3 vCPU-minutes."]}}